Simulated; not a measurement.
{"formula": "MnCr2V3(PO4)6", "space_group": "P1", "property": "altermagnetism and spin splitting", "method": {"name": "r²SCAN+U (U = 1.7 eV on Mn, 1 eV on Cr and 1 eV on V)", "program": "dft", "known_error": "Its classing of a given order agreed with a second analysis for all 137 antiferromagnets in our tests, so it is as sure as the calculated order and structure."}, "notes": ["These values belong to the calculated collinear order, which may well not be the real one, and another order would have others.", "In the calculated order, spins are opposed in all of the Cr1–V1 pairs at 2.82 Å and in all of the Cr2–V3 pairs at 2.88 Å. An element's sites are numbered as they come in the structure. The real crystal's pattern can be another.", "The remaining notes are on the crystal's structure and ground state.", "In our tests on oxides, the gap in r²SCAN with a U missed measured ones by 0.5 eV on average, and was about as often too wide as too narrow.", "r²SCAN+U can choose the wrong magnetic order, or give one to a crystal that really has none.", "With a U, an order of the d orbitals can distort a crystal far more than it really does."], "caution": "The crystal's structure or ground state is in some doubt; see the notes after the results.", "values": {"is_altermagnet": false, "largest_spin_moment_within_a_sphere_μB": 4.07}, "structure": {"cell": {"a": 8.283, "b": 8.286, "c": 8.292, "alpha": 62.56, "beta": 62.38, "gamma": 62.4}, "sites": [["Mn", "1a", 0, 0, 0], ["Cr", "1a", 0.1482, 0.1469, 0.1483], ["Cr", "1a", 0.6474, 0.6439, 0.6484], ["V", "1a", 0.289, 0.2908, 0.2889], ["V", "1a", 0.5018, 0.4995, 0.5042], ["V", "1a", 0.7902, 0.7883, 0.7953], ["P", "1a", 0.101, 0.6937, 0.4006], ["P", "1a", 0.2004, 0.5954, 0.8989], ["P", "1a", 0.4005, 0.0994, 0.6957], ["P", "1a", 0.5979, 0.897, 0.2041], ["P", "1a", 0.6934, 0.3972, 0.1018], ["P", "1a", 0.9001, 0.2003, 0.5985], ["O", "1a", 0.0404, 0.6447, 0.8273], ["O", "1a", 0.0519, 0.2143, 0.3924], ["O", "1a", 0.0984, 0.8937, 0.2547], ["O", "1a", 0.1434, 0.5395, 0.3248], ["O", "1a", 0.1806, 0.7415, 0.9692], ["O", "1a", 0.2128, 0.3907, 0.0489], ["O", "1a", 0.2538, 0.0967, 0.8964], ["O", "1a", 0.2578, 0.6347, 0.4864], ["O", "1a", 0.3302, 0.139, 0.5404], ["O", "1a", 0.3933, 0.0491, 0.2137], ["O", "1a", 0.4054, 0.5711, 0.7397], ["O", "1a", 0.4862, 0.2564, 0.6384], ["O", "1a", 0.539, 0.3233, 0.1411], ["O", "1a", 0.5556, 0.8951, 0.713], ["O", "1a", 0.5718, 0.7373, 0.4076], ["O", "1a", 0.6335, 0.4836, 0.2583], ["O", "1a", 0.6507, 0.8239, 0.0436], ["O", "1a", 0.708, 0.5503, 0.8985], ["O", "1a", 0.7399, 0.4051, 0.5723], ["O", "1a", 0.7438, 0.9656, 0.1873], ["O", "1a", 0.8304, 0.0399, 0.6489], ["O", "1a", 0.8942, 0.2509, 0.0999], ["O", "1a", 0.8978, 0.7065, 0.5557], ["O", "1a", 0.9697, 0.1852, 0.7428]], "relaxed_in": "r²SCAN+U (U = 1.7 eV on Mn, 1 eV on Cr and 1 eV on V)", "starting_structure": "a calculated one from the Materials Project"}, "ground_state": {"method": "r²SCAN+U", "program": "dft", "energy_above_hull_meV_per_atom": 72, "magnetic_order": "antiferromagnetic", "kind_of_order_is_decided_in_this_method": false}, "notes_on_the_results": {"notes": ["It isn't an altermagnet, since a translation takes one spin's atoms to the other's, which makes the two spins' bands the same at every k-point. None of the orders that were searched is one.", "The remaining notes are on the crystal's structure and ground state.", "The crystal's structure is within 0.1 Å of space group R3.", "The crystal's relaxation began in space group R3 with 36 atoms in the primitive cell, and didn't keep that symmetry.", "The magnetic order is undecided, since the lowest states are too close to rank with confidence."]}}